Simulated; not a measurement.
{"material": "SrTiO₃/KTa₀.₅Nb₀.₅O₃ on SrTiO₃(001)", "family": "junctions of perovskite oxides", "design": {"substrate": "SrTiO3", "face": "001", "first": "SrTiO3", "second": "KTa0.5Nb0.5O3"}, "junction": "SrTiO₃/KTa₀.₅Nb₀.₅O₃ on SrTiO₃(001)", "structure": "perovskite", "substrate": "SrTiO₃", "face": "(001)", "method": {"program": "dft", "version": "0.2.0 for most permittivities and relaxations of superlattices", "settings": "PAW at 520 eV. Each layer is relaxed in r²SCAN as a strained bulk crystal. Its band edges are those of a dielectric-dependent hybrid, which is PBE0 with its share of exact exchange set once to the inverse of the layer's electronic permittivity in r²SCAN. r²SCAN adds the shifts from a finer k-mesh and from spin–orbit coupling. The potentials at the atoms of an r²SCAN superlattice line up the two layers, whose middles are held while the interfaces relax, and the barriers are the mean of its two interfaces'."}, "check_against_measurements": {"summary": "The barrier for holes was compared with five measured junctions (Schafranek et al., 2011; Treske et al., 2015; Baniecki et al., 2017; Kim et al., 2019; Hoffmann et al., 2026), which are too few for a verdict. Two of the five are photoemission values that their authors think 0.3 and 0.4 eV too small, and two more junctions were left out since laboratories disagree. Its mean error was 0.58 eV in a value, more than the measured values' mean size of 0.34 eV, and 0.43 eV in a change between two junctions, which beats predicting no change (0.73 eV) only through one of the five. Two barriers calculated as 1.1 eV were measured as 0.16 and 0.30 eV, and one calculated as −0.54 eV as 0.15 eV. HSE06, which hadn't been chosen beforehand, did better on the same five, with 0.37 eV in a value and 0.16 eV in a change. The barrier for electrons did worse than predicting no change, with a mean error of 1.2 eV on six junctions, whose values were derived from valence offsets and gaps, or from tunnelling fits that their authors call underestimates (Kim et al., 2017 and 2019; Cho et al., 2021). Alloys and the gaps are unchecked.", "properties": {"barrier for holes": {"bar": "missed, with too few cases, an error in a change of 0.43 eV, against a bar of 0.35 and 0.73 for predicting no change, and an error in a value of 0.58 eV, against a bar of 0.17", "least_change_taken_as_resolved": "0.75 eV"}}, "failed": {"barrier for electrons": "an error in a change of 0.83 eV, against a bar of 0.13 and 0.27 for predicting no change"}}, "warnings": "An alloy is one small ordered cell, the interfaces are undoped, and the atoms don't vibrate. Whether a layer could be grown, or would relax its strain, separate or take another structure, is untested. Each bulk layer keeps a centre of inversion, so a ferroelectric is calculated unpolarised. The superlattice's free planes can polarise. In five junctions with a titanate, barring their moves in the plane changed the r²SCAN line-up by up to 0.05 eV. Relaxed in the DFT code's r²SCAN, eleven alloys' lattice constants lay from 0.1% below to 0.8% above the interpolated ones, so an alloy's strains can be out by that much. Two B cations in equal amounts are in rock-salt order, whose gap may be far from a random alloy's. The layers share an AO plane at one interface and a BO₂ plane at the other, and the barriers are the mean of the two. Those planes leave no charge even where the cations' valences differ, so any electron gas is left out.", "definitions": "The barrier for electrons is the second layer's conduction edge less the first's, and that for holes is the first's valence edge less the second's. Of the four methods, the last is the result, and the only one that the check against measurements speaks of. The substrate only sets the lattice in the plane. Strain is positive under tension, against a lattice that in an alloy is interpolated linearly between calculated ones.", "barriers_from_the_first_layer_into_the_second_eV": {"r²SCAN": {"electrons": -0.311, "holes": 0.306}, "HSE06": {"electrons": -0.476, "holes": 0.318}, "dielectric-dependent hybrid": {"electrons": -0.385, "holes": 0.389}, "that hybrid with spin–orbit coupling": {"electrons": -0.456, "holes": 0.387}}, "calculated_alignment": "staggered (type II)", "layers": [{"material": "SrTiO₃", "is_an_ordered_model_of_an_alloy": false, "strains_along_the_cell_vectors_in_the_plane_percent": [0.0, 0.0], "principal_strains_in_the_plane_percent": [0.0, 0.0], "strain_along_the_growth_percent": -0.07, "mean_bonds_A": {"Ti–O": 1.955}, "mean_B_O_B_angles_degrees": {"in the plane": 174.8, "across the plane": 172.7}, "electronic_permittivity_r2scan": 5.65, "share_of_exact_exchange": 0.177, "orbitals_of_the_edges_r2scan": {"valence": {"O 2p": 0.995, "Ti 3d": 0.005}, "conduction": {"Ti 3d": 1.0}}, "gap_eV": {"r²SCAN": 2.306, "HSE06": 3.384, "dielectric-dependent hybrid": 3.457, "that hybrid with spin–orbit coupling": 3.447}, "structure_before_relaxing_A": {"symbols": ["O", "O", "O", "O", "O", "O", "O", "O", "O", "O", "O", "O", "Ti", "Ti", "Ti", "Ti", "Sr", "Sr", "Sr", "Sr"], "cell": [[5.524, 0.0, 0.0], [0.0, 5.524, 0.0], [0.0, 0.0, 7.812]], "positions": [[1.2429, 1.5191, -0.195303], [4.0049, 1.2429, 0.195303], [1.5191, 4.2811, -0.195303], [4.2811, 4.0049, 0.195303], [0.276196, 0.0, 1.953], [2.485804, 2.762, 1.953], [1.2429, 1.5191, 4.101303], [4.0049, 1.2429, 3.710697], [1.5191, 4.2811, 4.101303], [4.2811, 4.0049, 3.710697], [-0.276196, 0.0, 5.859], [3.038196, 2.762, 5.859], [0.0, 0.0, 0.0], [2.762, 2.762, 0.0], [0.0, 0.0, 3.906], [2.762, 2.762, 3.906], [2.762, 0.0, 1.953], [0.0, 2.762, 1.953], [2.762, 0.0, 5.859], [0.0, 2.762, 5.859]]}, "structure_after_relaxing_A": {"symbols": ["O", "O", "O", "O", "O", "O", "O", "O", "O", "O", "O", "O", "Ti", "Ti", "Ti", "Ti", "Sr", "Sr", "Sr", "Sr"], "cell": [[5.524, 0.0, 0.0], [0.0, 5.524, 0.0], [0.0, 0.0, 7.806598]], "positions": [[1.380011, 1.382032, 7.718395], [4.142011, 1.379968, 0.088204], [1.381989, 4.144032, 7.718395], [4.143989, 4.141968, 0.088204], [0.123908, 0.000296, 1.95165], [2.638092, 2.762296, 1.95165], [1.380011, 1.382032, 3.991503], [4.142011, 1.379968, 3.815095], [1.381989, 4.144032, 3.991503], [4.143989, 4.141968, 3.815095], [5.400092, -0.000296, 5.854949], [2.885908, 2.761704, 5.854949], [0.0, -0.0, -0.0], [2.762, 2.762, -0.0], [0.0, -0.0, 3.903299], [2.762, 2.762, 3.903299], [2.764419, -0.000317, 1.95165], [-0.002419, 2.761683, 1.95165], [2.759581, 0.000317, 5.854949], [0.002419, 2.762317, 5.854949]]}}, {"material": "KTa₀.₅Nb₀.₅O₃", "is_an_ordered_model_of_an_alloy": true, "strains_along_the_cell_vectors_in_the_plane_percent": [-2.18, -2.18], "principal_strains_in_the_plane_percent": [-2.18, -2.18], "strain_along_the_growth_percent": 0.86, "mean_bonds_A": {"Ta–O": 1.972, "Nb–O": 1.974}, "mean_B_O_B_angles_degrees": {"in the plane": 179.9, "across the plane": 180.0}, "electronic_permittivity_r2scan": 5.23, "share_of_exact_exchange": 0.191, "orbitals_of_the_edges_r2scan": {"valence": {"O 2p": 0.999}, "conduction": {"Ta 5d": 0.428, "Nb 4d": 0.568}}, "gap_eV": {"r²SCAN": 2.3, "HSE06": 3.226, "dielectric-dependent hybrid": 3.461, "that hybrid with spin–orbit coupling": 3.378}, "structure_before_relaxing_A": {"symbols": ["O", "O", "O", "O", "O", "O", "O", "O", "O", "O", "O", "O", "Ta", "Nb", "Nb", "Ta", "K", "K", "K", "K"], "cell": [[5.524, 0.0, 0.0], [0.0, 5.524, 0.0], [0.0, 0.0, 8.092222]], "positions": [[1.2429, 1.5191, -0.202307], [4.0049, 1.2429, 0.202307], [1.5191, 4.2811, -0.202307], [4.2811, 4.0049, 0.202307], [0.276198, 0.0, 2.023055], [2.485802, 2.762, 2.023055], [1.2429, 1.5191, 4.248418], [4.0049, 1.2429, 3.843804], [1.5191, 4.2811, 4.248418], [4.2811, 4.0049, 3.843804], [-0.276198, 0.0, 6.069166], [3.038198, 2.762, 6.069166], [0.0, 0.0, 0.0], [2.762, 2.762, 0.0], [0.0, 0.0, 4.046111], [2.762, 2.762, 4.046111], [2.762, 0.0, 2.023055], [0.0, 2.762, 2.023055], [2.762, 0.0, 6.069166], [0.0, 2.762, 6.069166]]}, "structure_after_relaxing_A": {"symbols": ["O", "O", "O", "O", "O", "O", "O", "O", "O", "O", "O", "O", "Ta", "Nb", "Nb", "Ta", "K", "K", "K", "K"], "cell": [[5.524, 0.0, 0.0], [0.0, 5.524, 0.0], [0.000159, 0.0, 8.055068]], "positions": [[1.381514, 1.382633, 8.055112], [4.141329, 1.381298, -6.7e-05], [1.382831, 4.142702, 8.055135], [4.142646, 4.141367, -4.4e-05], [-2.8e-05, -3.6e-05, 2.007896], [2.762108, 2.761964, 2.019638], [1.379409, 1.380702, 4.027467], [4.143434, 1.379367, 4.027578], [1.380726, 4.144633, 4.02749], [4.144751, 4.143298, 4.027601], [5.524188, 3.6e-05, 6.047172], [2.762051, 2.762036, 6.03543], [0.0, -0.0, 0.0], [2.762, 2.762, 0.0], [8e-05, -0.0, 4.027534], [2.76208, 2.762, 4.027534], [2.762051, -1.1e-05, 2.01378], [2.8e-05, 2.761989, 2.013754], [2.762108, 1.1e-05, 6.041288], [0.000131, 2.762011, 6.041314]]}}], "superlattice": {"thicknesses_A": {"KTa₀.₅Nb₀.₅O₃": 22.2, "SrTiO₃": 25.4}, "atoms_held": [1, 3, 6, 8, 11, 14, 17, 20, 23, 26, 29, 31, 34, 36, 39, 42, 45, 48, 51, 53, 56, 59, 63, 66, 70, 73, 76, 79, 82, 85, 89, 92, 95, 98, 102, 105, 108, 111, 115, 118], "structure_before_relaxing_A": {"symbols": ["O", "O", "O", "O", "O", "O", "O", "O", "O", "O", "O", "O", "O", "O", "O", "O", "O", "O", "O", "O", "O", "O", "O", "O", "O", "O", "O", "O", "O", "O", "O", "O", "O", "Ta", "Ta", "Ta", "Nb", "Nb", "Nb", "Nb", "Nb", "Ta", "Ta", "Ta", "K", "K", "K", "K", "K", "K", "K", "K", "K", "K", "K", "O", "O", "O", "O", "O", "O", "O", "O", "O", "O", "O", "O", "O", "O", "O", "O", "O", "O", "O", "O", "O", "O", "O", "O", "O", "O", "O", "O", "O", "O", "O", "O", "O", "O", "O", "O", "O", "O", "O", "Ti", "Ti", "Ti", "Ti", "Ti", "Ti", "Ti", "Ti", "Ti", "Ti", "Ti", "Ti", "Ti", "Sr", "Sr", "Sr", "Sr", "Sr", "Sr", "Sr", "Sr", "Sr", "Sr", "Sr", "Sr", "Sr"], "cell": [[5.524, 0.0, 0.0], [0.0, 5.524, 0.0], [0.000437, 0.0, 47.52288]], "positions": [[1.381355, 1.382633, 4.4e-05], [1.381514, 1.382633, 8.055112], [1.381673, 1.382633, 16.11018], [4.141488, 1.381298, 8.055001], [4.141647, 1.381298, 16.110069], [1.382672, 4.142702, 6.7e-05], [1.382831, 4.142702, 8.055135], [1.38299, 4.142702, 16.110203], [4.142805, 4.141367, 8.055024], [4.142964, 4.141367, 16.110092], [5.523972, 5.523964, 2.007896], [0.000131, 5.523964, 10.062964], [0.00029, 5.523964, 18.118032], [2.762108, 2.761964, 2.019638], [2.762267, 2.761964, 10.074706], [2.762426, 2.761964, 18.129774], [1.379409, 1.380702, 4.027467], [1.379568, 1.380702, 12.082535], [1.379727, 1.380702, 20.137603], [4.143434, 1.379367, 4.027578], [4.143593, 1.379367, 12.082646], [4.143752, 1.379367, 20.137714], [1.380726, 4.144633, 4.02749], [1.380885, 4.144633, 12.082558], [1.381044, 4.144633, 20.137626], [4.144751, 4.143298, 4.027601], [4.14491, 4.143298, 12.082669], [4.145069, 4.143298, 20.137737], [0.000188, 3.6e-05, 6.047172], [0.000347, 3.6e-05, 14.10224], [2.762051, 2.762036, 6.03543], [2.76221, 2.762036, 14.090498], [2.762369, 2.762036, 22.145566], [-0.0, 0.0, 0.0], [0.000159, 0.0, 8.055068], [0.000318, 0.0, 16.110136], [2.762159, 2.762, 8.055068], [2.762318, 2.762, 16.110136], [8e-05, 0.0, 4.027534], [0.000239, 0.0, 12.082602], [0.000398, 0.0, 20.13767], [2.76208, 2.762, 4.027534], [2.762239, 2.762, 12.082602], [2.762398, 2.762, 20.13767], [2.762051, 5.523989, 2.01378], [2.76221, 5.523989, 10.068848], [2.762369, 5.523989, 18.123916], [2.8e-05, 2.761989, 2.013754], [0.000187, 2.761989, 10.068822], [0.000346, 2.761989, 18.12389], [2.762108, 1.1e-05, 6.041288], [2.762267, 1.1e-05, 14.096356], [0.000131, 2.762011, 6.041314], [0.00029, 2.762011, 14.096382], [0.000449, 2.762011, 22.15145], [1.380448, 1.382032, 24.014883], [1.380448, 1.382032, 31.821481], [1.380448, 1.382032, 39.628079], [4.142448, 1.379968, 24.19129], [4.142448, 1.379968, 31.997888], [4.142448, 1.379968, 39.804486], [4.142011, 1.379968, 0.088204], [1.382426, 4.144032, 24.014883], [1.382426, 4.144032, 31.821481], [1.382426, 4.144032, 39.628079], [4.144426, 4.141968, 24.19129], [4.144426, 4.141968, 31.997888], [4.144426, 4.141968, 39.804486], [4.143989, 4.141968, 0.088204], [0.124345, 0.000296, 26.054736], [0.124345, 0.000296, 33.861334], [0.124345, 0.000296, 41.667932], [2.638529, 2.762296, 26.054736], [2.638529, 2.762296, 33.861334], [2.638529, 2.762296, 41.667932], [1.380448, 1.382032, 28.094589], [1.380448, 1.382032, 35.901187], [1.380448, 1.382032, 43.707785], [4.142448, 1.379968, 27.918181], [4.142448, 1.379968, 35.724779], [4.142448, 1.379968, 43.531377], [1.382426, 4.144032, 28.094589], [1.382426, 4.144032, 35.901187], [1.382426, 4.144032, 43.707785], [4.144426, 4.141968, 27.918181], [4.144426, 4.141968, 35.724779], [4.144426, 4.141968, 43.531377], [5.400529, 5.523704, 22.151437], [5.400529, 5.523704, 29.958035], [5.400529, 5.523704, 37.764633], [5.400529, 5.523704, 45.571231], [2.886345, 2.761704, 29.958035], [2.886345, 2.761704, 37.764633], [2.886345, 2.761704, 45.571231], [0.000437, 0.0, 24.103086], [0.000437, 0.0, 31.909684], [0.000437, 0.0, 39.716282], [2.762437, 2.762, 24.103086], [2.762437, 2.762, 31.909684], [2.762437, 2.762, 39.716282], [2.762, 2.762, -0.0], [0.000437, 0.0, 28.006385], [0.000437, 0.0, 35.812983], [0.000437, 0.0, 43.619581], [2.762437, 2.762, 28.006385], [2.762437, 2.762, 35.812983], [2.762437, 2.762, 43.619581], [2.764856, 5.523683, 26.054736], [2.764856, 5.523683, 33.861334], [2.764856, 5.523683, 41.667932], [5.522018, 2.761683, 26.054736], [5.522018, 2.761683, 33.861334], [5.522018, 2.761683, 41.667932], [2.760018, 0.000317, 22.151437], [2.760018, 0.000317, 29.958035], [2.760018, 0.000317, 37.764633], [2.760018, 0.000317, 45.571231], [0.002856, 2.762317, 29.958035], [0.002856, 2.762317, 37.764633], [0.002856, 2.762317, 45.571231]]}, "structure_after_relaxing_A": {"symbols": ["O", "O", "O", "O", "O", "O", "O", "O", "O", "O", "O", "O", "O", "O", "O", "O", "O", "O", "O", "O", "O", "O", "O", "O", "O", "O", "O", "O", "O", "O", "O", "O", "O", "Ta", "Ta", "Ta", "Nb", "Nb", "Nb", "Nb", "Nb", "Ta", "Ta", "Ta", "K", "K", "K", "K", "K", "K", "K", "K", "K", "K", "K", "O", "O", "O", "O", "O", "O", "O", "O", "O", "O", "O", "O", "O", "O", "O", "O", "O", "O", "O", "O", "O", "O", "O", "O", "O", "O", "O", "O", "O", "O", "O", "O", "O", "O", "O", "O", "O", "O", "O", "Ti", "Ti", "Ti", "Ti", "Ti", "Ti", "Ti", "Ti", "Ti", "Ti", "Ti", "Ti", "Ti", "Sr", "Sr", "Sr", "Sr", "Sr", "Sr", "Sr", "Sr", "Sr", "Sr", "Sr", "Sr", "Sr"], "cell": [[5.524, 0.0, 0.0], [0.0, 5.524, 0.0], [0.000437, 0.0, 47.52288]], "positions": [[1.390291, 1.389331, -0.089551], [1.381514, 1.382633, 8.055112], [1.382991, 1.382344, 16.10562], [4.141488, 1.381298, 8.055001], [4.14271, 1.383363, 16.11089], [1.388519, 4.134086, -0.089557], [1.382831, 4.142702, 8.055135], [1.382096, 4.140657, 16.105677], [4.142805, 4.141367, 8.055024], [4.141854, 4.141397, 16.110859], [5.541213, 5.524396, 2.016685], [0.000131, 5.523964, 10.062964], [0.008248, 5.523918, 18.111006], [2.747526, 2.762379, 2.021015], [2.762267, 2.761964, 10.074706], [2.753726, 2.761891, 18.126194], [1.378173, 1.378293, 4.03439], [1.379568, 1.380702, 12.082535], [1.394671, 1.368133, 20.167516], [4.146209, 1.37813, 4.022809], [4.143593, 1.379367, 12.082646], [4.122065, 1.358551, 20.141498], [1.37817, 4.146237, 4.034416], [1.380885, 4.144633, 12.082558], [1.40798, 4.168888, 20.169352], [4.146303, 4.146292, 4.022832], [4.14491, 4.143298, 12.082669], [4.135336, 4.151955, 20.139558], [-0.002432, 0.000144, 6.048551], [0.000347, 3.6e-05, 14.10224], [2.764636, 2.762151, 6.038132], [2.76221, 2.762036, 14.090498], [2.786414, 2.761885, 22.106291], [-0.000182, 0.000775, 0.065278], [0.000159, 0.0, 8.055068], [0.000589, -5.6e-05, 16.114078], [2.762159, 2.762, 8.055068], [2.761398, 2.761947, 16.104139], [0.001348, 0.000239, 4.063941], [0.000239, 0.0, 12.082602], [-0.000899, -0.000183, 20.151956], [2.761414, 2.762236, 4.000874], [2.762239, 2.762, 12.082602], [2.764089, 2.761854, 20.134354], [2.764076, 5.524454, 1.998694], [2.76221, 5.523989, 10.068848], [2.7626, 5.523844, 18.110205], [-0.000616, 2.762526, 1.99862], [0.000187, 2.761989, 10.068822], [-0.00022, 2.76178, 18.121306], [2.762464, 0.000131, 6.043164], [2.762267, 1.1e-05, 14.096356], [3.2e-05, 2.762113, 6.043177], [0.00029, 2.762011, 14.096382], [0.002247, 2.761884, 22.212364], [1.407297, 1.354963, 24.100457], [1.380448, 1.382032, 31.821481], [1.380344, 1.379475, 39.634221], [4.126799, 1.36187, 24.169251], [4.142448, 1.379968, 31.997888], [4.145411, 1.380052, 39.792204], [4.134531, 1.392083, -0.034351], [1.404494, 4.165476, 24.100985], [1.382426, 4.144032, 31.821481], [1.379731, 4.14415, 39.634283], [4.12413, 4.16404, 24.168934], [4.144426, 4.141968, 31.997888], [4.144442, 4.144957, 39.792286], [4.132294, 4.135318, -0.034372], [0.071322, 0.000108, 26.061132], [0.124345, 0.000296, 33.861334], [0.097553, 0.000329, 41.663397], [2.689492, 2.761787, 26.06049], [2.638529, 2.762296, 33.861334], [2.666145, 2.762184, 41.660495], [1.377126, 1.38542, 28.078411], [1.380448, 1.382032, 35.901187], [1.374284, 1.38589, 43.66692], [4.140526, 1.376524, 27.946465], [4.142448, 1.379968, 35.724779], [4.139955, 1.373787, 43.555836], [1.387295, 4.148749, 28.07852], [1.382426, 4.144032, 35.901187], [1.386686, 4.151278, 43.666879], [4.151035, 4.136876, 27.945931], [4.144426, 4.141968, 35.724779], [4.151776, 4.139105, 43.555784], [5.492582, 5.523673, 22.103336], [5.413503, 5.523695, 29.960481], [5.400529, 5.523704, 37.764633], [5.465137, 5.524165, 45.563694], [2.873552, 2.761842, 29.960321], [2.886345, 2.761704, 37.764633], [2.82187, 2.762111, 45.562689], [0.01089, 0.000131, 24.138547], [0.000437, 0.0, 31.909684], [-0.002501, 0.000274, 39.702887], [2.760765, 2.762135, 24.122492], [2.762437, 2.762, 31.909684], [2.7654, 2.762258, 39.72583], [2.769117, 2.762833, 0.061122], [-0.004387, -0.000199, 28.018946], [0.000437, 0.0, 35.812983], [0.004949, 0.000803, 43.588856], [2.767084, 2.761788, 28.012135], [2.762437, 2.762, 35.812983], [2.7587, 2.762854, 43.643183], [2.763119, 5.523559, 26.062148], [2.764856, 5.523683, 33.861334], [2.764225, 5.523956, 41.661652], [5.523663, 2.761548, 26.035496], [5.522018, 2.761683, 33.861334], [5.524868, 2.76189, 41.661359], [2.768253, -0.000163, 22.268635], [2.759299, 0.000672, 29.959083], [2.760018, 0.000317, 37.764633], [2.764988, 0.001311, 45.543518], [0.003251, 2.762661, 29.955736], [0.002856, 2.762317, 37.764633], [-0.001661, 2.763139, 45.54333]]}}, "run_times": ["r²SCAN relaxation of a strained layer in the DFT code, 2 runs (20 atoms): 23 to 38 s each on 16 vCPUs (AMD EPYC).", "r²SCAN bands and permittivity of a strained layer in the DFT code (20 atoms): 263 s on 16 vCPUs (AMD EPYC).", "r²SCAN, HSE06, dielectric-dependent hybrid and spin–orbit levels of a strained layer in the DFT code, 2 runs (20 atoms): 81 to 186 s each on 16 vCPUs (AMD EPYC).", "r²SCAN relaxation of a strained layer in the DFT code, 2 runs (20 atoms): 36 to 69 s each on 16 vCPUs (AMD EPYC, Intel Xeon).", "r²SCAN bands and permittivity of a strained layer in the DFT code (20 atoms): 442 s on 16 vCPUs (AMD EPYC).", "r²SCAN relaxation of the superlattice (120 atoms): 352 s on 16 vCPUs (AMD EPYC)."]}